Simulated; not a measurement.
{"fragment": "CHC", "formula": "C2H", "face": "Rh(211)", "about": "Part of a network of reactions for the thermal atomic layer deposition of Rh on itself. The slab was cut from the crystal at rev-vdW-DF2's lattice (a = 3.811 Å), and is 8.4 Å thick, with its lowest 50% of atoms held. It has (111) terraces three atoms wide, between (100) steps. In rev-vdW-DF2's tests of this slab with Cl, CO and an adatom, a finer k-mesh than the energies' moved an energy of adsorption by up to 0.02 eV (1.3%), a wider cell (where the site was the same) by 0.006 eV (0.4%), and more held layers by 0.03 eV (1.7%), where the percentages are of those energies' mean size. The clean slab has no moment in rev-vdW-DF2, but r²SCAN+rVV10 has a magnetic state that is 2 meV an atom lower, which isn't used.", "method": "Plane-wave PAW DFT. rev-vdW-DF2 made the structures and vibrations, from starts that learned potentials proposed, and r²SCAN+rVV10, optB88-vdW and RPBE are single points on those structures. optB88-vdW is close kin to rev-vdW-DF2, so their agreement shows little, and RPBE has no dispersion, so it binds large fragments too weakly. A star marks what is adsorbed. Each fragment is alone in its cell on a clean face, where a film that grows is crowded and rough. Energies are electronic, with no zero-point energy unless they say so. The slab is Rh72, with its lowest 36 atoms held, in a cell of 1.07 nm² by 22.5 Å, with a dipole correction. Its k-mesh is 2×2 shifted for structures and 3×3 for energies, which are extrapolated from a Gaussian smearing of 0.2 eV. Each energy had a search for lower electronic states. rev-vdW-DF2's also tested for a magnet, and the other methods have spin only where it found one. Free molecules and solids were relaxed in rev-vdW-DF2 too, in cells and meshes of their own, and each method has one cutoff for them and the slab. Atoms count as bonded within 1.22 times the sum of their covalent radii plus 0.1 Å, and hollows of different stacking aren't told apart. Wavenumbers are with the slab held still, so by the reduced mass the stretch of a bond to one of its atoms is too low, by up to about half where that atom is much the lighter.", "search": "The learned potential PET-MAD relaxed 40 starts, which were made by docking it at random sites. It then tried 16 changes to the lowest. Another learned potential relaxed 96 more starts. DFT relaxed 2 of the proposed structures.", "known_errors": ["Against 9 binding energies of H, O and small molecules on Ru, Rh and Ir, derived from measurements, the mean absolute error was 0.33 eV (29% of the mean size) in rev-vdW-DF2, 0.49 (43%) in r²SCAN+rVV10, 0.33 (29%) in optB88-vdW and 0.29 (25%) in RPBE. In rev-vdW-DF2, all of them were too strong. RPBE's error is mostly that of NH₃ and two alkanes, which it binds too weakly or not at all. In rev-vdW-DF2, 7 differences between them of over 0.2 eV (0.61 on average) were 25% off, and 100% had the right sign. So rev-vdW-DF2 missed our pass mark (0.2 eV and 25%, with differences under 50% off and 85% right in sign). Trends between faces are barely tested. No measured case had a halogen, a precursor or a large ligand, or was on Mo or a compound.", "A random 75 early fragments were searched again, about three times as hard and from another seed. In rev-vdW-DF2 that found a state over 0.1 eV lower (3% of a mean formation energy) in 6 of them, by at most 0.8 eV. The larger ones among them had had about 50 to 65 starts on PET-MAD, where later ones have 112."], "first_starts_that_became_something_else_on_PET-MAD": {"C2* + H*": 1}, "formation_energy_eV": {"reaction": "2 CH4(g) → CHC* + 3.5 H2(g)", "rev-vdW-DF2": 1.49, "r²SCAN+rVV10": 1.59, "optB88-vdW": 1.61, "RPBE": 2.28, "range": "0.79 eV, 45% of their mean size (0.12 eV without RPBE)", "signs": "agree"}, "in_rev-vdW-DF2": {"bonded": "C to 3 Rh; C to 2 Rh", "bonds_to_the_slab_Å": {"C1–Rh(s)": [2.01, 2.02, 2.02], "C2–Rh(s)": [2.09, 2.09]}, "own_bonds_Å": {"C1–C2": 1.41, "C2–H3": 1.1}, "bader_charge_e": -0.48, "bader_charges_e": {"C1": -0.33, "C2": -0.23, "H3": 0.08}, "work_function_eV": {"clean": 5.15, "with_it": 5.0}, "d_band_centre_of_the_bonded_atoms_when_clean_eV": -1.76, "largest_move_of_a_slab_atom_Å": 0.17, "wavenumbers_cm-1": "325 368 398 433 508 667 961 1162 2975", "poses_and_their_eV_above_it_on_the_structures_mesh": [["C to 3 Rh; C to 2 Rh", 0.0], ["C to 4 Rh; C to 2 Rh", 0.4]], "structure_Å": "C1 0.00 0.00 0.07; C2 -0.70 -0.86 0.94; H3 -0.64 -0.79 2.04; Rh(s) -1.22 0.70 -1.39; Rh(s) 0.92 -1.06 -1.39; Rh(s) 1.21 1.48 -0.55; Rh(s) -2.58 -1.06 0.06; Rh(s) -0.52 -2.74 0.06"}, "run_times": ["a search for a fragment's poses with the learned potential PET-MAD (75 atoms): 126 s on 16 vCPUs (AMD EPYC).", "relaxations with a learned potential, and not DFT (75 atoms): 12 s on one shared H100.", "rev-vdW-DF2 relaxation of a slab, 3 runs (72 to 75 atoms): 34 to 127 s each on 16 vCPUs (AMD EPYC, Intel Xeon).", "rev-vdW-DF2 single point on a slab, with a search for lower electronic states, 3 runs (72 to 75 atoms): 15 to 1,485 s each on 16 vCPUs (AMD EPYC, Intel Xeon).", "r²SCAN+rVV10 single point on a slab, with a search for lower electronic states, 2 runs (72 to 75 atoms): 139 to 204 s each on 16 vCPUs (AMD EPYC).", "optB88-vdW single point on a slab, with a search for lower electronic states, 2 runs (72 to 75 atoms): 33 to 65 s each on 16 vCPUs (AMD EPYC, Intel Xeon).", "RPBE single point on a slab, with a search for lower electronic states, 2 runs (72 to 75 atoms): 38 to 55 s each on 16 vCPUs (AMD EPYC).", "rev-vdW-DF2 force constants of an adsorbate by finite differences in the DFT code (75 atoms): 255 s on 16 vCPUs (AMD EPYC)."]}